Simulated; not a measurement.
{"formula": "BaSrSn", "space_group": "Pnma", "property": "orbital make-up of the electronic states", "method": {"name": "r²SCAN, with Löwdin's projections of the states", "program": "our DFT code", "known_error": "In our tests on 61 crystals, our DFT code and VASP agreed within 0.05 eV on a centre and 1 point on a share nine times in ten, but another choice of orbitals often changes a share by 10 to 60% of itself, and typically moves a centre by 0.1 eV, or by 0.3 for an early metal's d and 0.7 for a metal's p."}, "notes": ["Our DFT code projects the states on free atoms' orbitals, made orthogonal by Löwdin's method, and our own script averages over energy, so counts and shares are approximate.", "A shell's centre is the mean energy of the middle 80% of its filled states, over all its element's atoms, and its marks are the means around their 10% and 90% points. Its count includes its share of the bonds, so a formally empty shell has one too.", "Energies are from the valence-band top, and states are counted down to −17 eV. A shell may have gaps between its marks, so its centre is a mean and needn't be a level. Weight in a distant band can pull a mark far out, and the centre too.", "The shares of the highest filled and the lowest empty state are means over any states that are degenerate with them. Those within 0.3 eV can differ, since a flatter band nearby can outweigh that state.", "The rest of the states lies in shells that aren't named, such as most elements' outer s, or in no orbital, as between the atoms. Most metals' empty p shells aren't projected on, so their neighbours' counts and shares take in part of that weight.", "The empty d shells of Ba and Sr are projected on for the shares, and not for the counts.", "The d shells of Ba and Sr are wide enough to take in part of the neighbours' states, so their weight in the filled states can be too high.", "These states are calculated without spin–orbit coupling, which would split Ba 5p and Sn 5p."], "caution": "The crystal's structure or ground state is in some doubt; see the notes after the results.", "values": {"filled_shells": {"Ba 5p": {"electrons_per_atom": 6.0, "centre_eV": -14.01, "lower_mark_eV": -14.1, "upper_mark_eV": -13.9}, "Sn 5s": {"electrons_per_atom": 1.7, "centre_eV": -6.46, "lower_mark_eV": -6.7, "upper_mark_eV": -5.9}, "Sn 5p": {"electrons_per_atom": 4.4, "centre_eV": -1.07, "lower_mark_eV": -2.0, "upper_mark_eV": -0.5}}, "shares_within_0.3_eV_of_the_valence_band_top_percent": {"Sn 5p": 62, "Ba 5d": 17, "Sr 4d": 14, "Sn 5s": 1, "the rest": 6}, "shares_within_0.3_eV_of_the_conduction_band_bottom_percent": {"Ba 5d": 47, "Sr 4d": 28, "Sn 5p": 9, "Sn 5s": 2, "the rest": 15}, "shares_of_the_highest_filled_state_percent": {"Sn 5p": 67, "Ba 5d": 21, "Sr 4d": 9, "the rest": 3}, "shares_of_the_lowest_empty_state_percent": {"Ba 5d": 60, "Sr 4d": 16, "Sn 5p": 3, "Sn 5s": 1, "the rest": 20}}, "structure": {"cell": {"a": 8.239, "b": 5.645, "c": 10.618}, "sites": [["Ba", "4c", 0.1676, 0.25, 0.0782], ["Sr", "4c", 0.0168, 0.25, 0.6801], ["Sn", "4c", 0.2336, 0.25, 0.3985]], "relaxed_in": "r²SCAN", "starting_structure": "a calculated one from the Open Quantum Materials Database"}, "ground_state": {"method": "r²SCAN", "program": "our DFT code", "energy_above_hull_meV_per_atom": 73, "magnetic_order": "none"}, "notes_on_the_results": {"notes": ["The highest energy at which Ba 5p holds most of the states is −13.86 eV, and the next band begins 6.80 eV above that.", "The remaining notes are on the crystal's structure and ground state.", "The crystal lies 73 meV per atom above another structure of this formula, one built by analogy with a form of BaCaSn, in space group Pnma too but with its atoms arranged differently.", "In r²SCAN, a gap as narrow as this crystal's is often half the real one, or less."]}, "run_times": {"this_property": ["Our DFT code, r²SCAN single point with density of states, 2 runs (12 atoms, 60 k-points, 420-point k-mesh for the density of states): 57 to 59 s each on 16 vCPUs (AMD EPYC).", "Of these, the runs added for the analysis of the shells (methods run: r²SCAN) used 16 vCPU-minutes.", "Of these, the runs added for the analysis of the band edges (methods run: r²SCAN) used 15 vCPU-minutes.", "A calculation may also rest on runs that weren't added for it."]}}